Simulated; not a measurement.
{"formula": "CeRhIn5", "space_group": "P4/mmm", "property": "a first look at the mean thermal expansion and, from orthorhombic up, each axis's", "method": {"name": "quasi-harmonic phonons in a learned potential, starting from the crystal as relaxed in r²SCAN", "program": "the learned potential PET-OMat", "settings": {"potential": "PET-OMat"}, "run_in": "PET-OMat", "by_quantity": ["bulk modulus: PET-OMat, Reuss's bound at 300 K, on a structure that the potential relaxed and DFT didn't", "Grüneisen parameter: PET-OMat, quasi-harmonic to first order, on a structure that the potential relaxed and DFT didn't, at 300 K", "heat capacity: PET-OMat, quasi-harmonic to first order, at constant pressure, on a structure that the potential relaxed and DFT didn't, at 300 K", "linear thermal expansion: PET-OMat, quasi-harmonic to first order, on a structure that the potential relaxed and DFT didn't, at 300 K; a mean over directions", "mean linear thermal expansion: PET-OMat, quasi-harmonic to first order, on a structure that the potential relaxed and DFT didn't; a mean over directions"], "in_general": "The potential, not DFT, relaxes the crystal, whose phonons are calculated with it pulled and pushed. Grüneisen's relation gives the expansion, at the volume of 0 K. A potential's phonons can change erratically with strain. Which axis expands most is often wrong. The potential gives the forces and stresses. Our own scripts relax the crystal and take its compliance and force constants by finite differences, phonopy interpolates those, and the scripts sum over the modes.", "caveats": ["This first-order formula was chosen here over the full quasi-harmonic one because it matched measured expansions better, and this crystal may have been among those compared."]}, "caution": "Some of these results are doubtful; see the notes after them.", "structure": {"cell": {"a": 4.686, "c": 7.53}, "sites": [["Ce", "1a", 0, 0, 0], ["Rh", "1b", 0, 0, 0.5], ["In", "1c", 0.5, 0.5, 0], ["In", "4i", 0, 0.5, 0.3051]], "relaxed_in": "r²SCAN", "starting_structure": "a calculated one from the Materials Project"}, "values": {"mean_linear_thermal_expansion_at_300_K_by_a_learned_potential_in_10⁻⁶/K": 16.4, "mean_linear_thermal_expansion_from_300_to_1000_K_by_a_learned_potential_in_10⁻⁶/K": 16.7, "mean_Grüneisen_parameter_at_300_K_by_a_learned_potential": 1.98, "thermal_pressure_coefficient_at_300_K_by_a_learned_potential_in_MPa/K": 3.33, "Reuss_bulk_modulus_at_300_K_by_a_learned_potential_in_GPa": "63.3 (and 69.3 at 0 K without vibrations)", "heat_capacity_at_constant_pressure_at_300_K_by_a_learned_potential_in_J/(K·mol_of_atoms)": 25.0, "thermal_expansion_along_a_at_300_K_by_a_learned_potential_in_10⁻⁶/K": 16.1, "thermal_expansion_along_b_at_300_K_by_a_learned_potential_in_10⁻⁶/K": 16.1, "thermal_expansion_along_c_at_300_K_by_a_learned_potential_in_10⁻⁶/K": 17.0}, "notes_on_the_results": {"notes": ["Thermal expansion, quasi-harmonic to first order, in the learned potential PET-OMat, which learned PBE. The potential itself relaxed the crystal, to 23.94 Å³ per atom, and every value here is for that structure, which DFT didn't relax. The phonons are on a dense mesh, with the crystal pulled and pushed a little. The axes are those of its cell in P4/mmm, with a = 4.71 and c = 7.56 Å. The values along them are very unsure: the length of our pulls alone can part two equivalent directions by 10 × 10⁻⁶/K, as it did when hcp Zr was treated as orthorhombic. It leaves out electrons, spins, defects, melting and other changes of phase, and any anharmonicity beyond the modes' shift with strain. PET-OMat takes no spins as input, and learned mostly from parallel ones.", "At 300 K the mean linear coefficient is 16.4 × 10⁻⁶/K: 16.1 across c and 17.0 along c. The mean coefficient is 13.5 at 100 K, 15.9 at 200 K, 16.6 at 400 K, 16.6 at 500 K, 16.7 at 700 K and 16.8 at 1000 K, and averages 16.7 from 300 to 1000 K. The modes and the stiffness are kept as at 0 K, so a real crystal's coefficient usually rises further when hot.", "At 300 K the coefficient is the mean Grüneisen parameter, 1.98, times the heat capacity, 1.68 J/(K cm³), over three times the bulk modulus, 67.7 GPa by Reuss's bound, all at the volume that zero-point motion gives at 0 K. The first two multiply to the thermal pressure coefficient, by which the pressure rises at fixed volume: 3.33 MPa/K.", "The lowest third of the modes, at 67 cm⁻¹ on average and with 82% of their kinetic energy on In, have a Grüneisen parameter of 1.84, and add 5.2 × 10⁻⁶/K to the mean coefficient. For the middle third (104 cm⁻¹, 74% on In) those are 1.99 and 5.5, and for the highest (153 cm⁻¹, 58% on In) 2.11 and 5.7.", "If the cell were held, the thermal pressure would grow by 3.33 across c and 3.32 along c, in MPa/K. The compliances that turn that into strain, at the volume of 0 K, are S₁₁ + S₁₂ = 8.19, S₁₃ = −3.38 and S₃₃ = 11.9 per TPa.", "Zero-point motion changes the static crystal's volume by +0.40%, and warming to 300 K by a further +1.16%. That takes the bulk modulus from the static crystal's 69.3 GPa to 63.3. The heat capacity at 300 K is 24.3 J/(K·mol of atoms) at constant volume, and 25.0 at constant pressure."], "on_the_method": {"caveats": ["The phonons are on a dense mesh, with the crystal pulled and pushed a little. The axes are those of its cell in P4/mmm, with a = 4.71 and c = 7.56 Å. The values along them are very unsure: the length of our pulls alone can part two equivalent directions by 10 × 10⁻⁶/K, as it did when hcp Zr was treated as orthorhombic. It leaves out electrons, spins, defects, melting and other changes of phase, and any anharmonicity beyond the modes' shift with strain."]}}, "run_times": {"this_calculation": ["The learned potential PET-OMat, relaxation (7 atoms): 13 s on 4 vCPUs (AMD EPYC).", "The learned potential PET-OMat, relaxation, and quasi-harmonic phonons in supercells (7-atom unit cell): 2.0 min on 4 vCPUs (AMD EPYC).", "Together these used 8.9 vCPU-minutes."]}}